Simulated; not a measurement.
{"formula": "C11H18O4", "space_group": "P2_1", "property": "band gap under pressure", "method": {"name": "r²SCAN+rVV10, from cells of slightly less and more volume with the shape and atoms relaxed, at 0 K", "program": "dft", "known_error": "In our tests of r²SCAN on nine mostly stiff crystals without moments, the gap's dE/d ln V was on average 1.0 eV from the measured one and its dE/dP 7 meV per GPa, though a soft crystal's error per GPa can be many times that."}, "notes": ["Its molecules, chains or layers are only weakly bound to one another, so the modulus, and any slope per GPa, is rough.", "The remaining notes are on the crystal's structure and ground state.", "In a crystal of molecules, the gap in r²SCAN+rVV10 was typically 35 to 45% narrower than by G₀W₀ in our tests."], "caution": "Some of these results are doubtful; see the notes after them.", "structure": {"cell": {"a": 6.287, "b": 9.233, "c": 9.171, "beta": 90.21}, "sites": [["C", "2a", 0.0373, 0, 0.3904], ["C", "2a", 0.047, 0.1122, 0.1413], ["C", "2a", 0.0846, 0.9761, 0.2324], ["C", "2a", 0.0746, 0.408, 0.5292], ["C", "2a", 0.0809, 0.0816, 0.979], ["C", "2a", 0.3136, 0.9183, 0.2064], ["C", "2a", 0.2985, 0.0145, 0.9482], ["C", "2a", 0.3371, 0.7869, 0.3019], ["C", "2a", 0.3437, 0.8833, 0.0449], ["C", "2a", 0.3203, 0.9772, 0.7874], ["C", "2a", 0.4532, 0.6994, 0.5295], ["H", "2a", 0.0248, 0.3931, 0.8092], ["H", "2a", 0.1009, 0.0984, 0.4388], ["H", "2a", 0.0722, 0.1851, 0.9204], ["H", "2a", 0.1202, 0.6445, 0.8439], ["H", "2a", 0.1081, 0.428, 0.4151], ["H", "2a", 0.1675, 0.5508, 0.143], ["H", "2a", 0.1402, 0.3137, 0.1443], ["H", "2a", 0.1389, 0.3097, 0.5769], ["H", "2a", 0.2095, 0.8914, 0.7564], ["H", "2a", 0.2376, 0.794, 0.0151], ["H", "2a", 0.2844, 0.0713, 0.719], ["H", "2a", 0.2951, 0.6897, 0.5767], ["H", "2a", 0.4283, 1.0001, 0.2421], ["H", "2a", 0.4154, 0.0983, 0.9765], ["H", "2a", 0.4309, 0.2328, 0.389], ["H", "2a", 0.4812, 0.941, 0.7621], ["H", "2a", 0.5064, 0.8461, 0.0249], ["H", "2a", 0.5034, 0.0963, 0.5196], ["O", "2a", 0.0905, 0.4919, 0.0718], ["O", "2a", 0.1859, 0.2231, 0.1901], ["O", "2a", 0.2525, 0.6703, 0.2784], ["O", "2a", 0.4506, 0.8132, 0.4213]], "relaxed_in": "r²SCAN+rVV10", "starting_structure": "a measured one from the Crystallography Open Database"}, "values": {"gap_slope_with_pressure_meV_per_GPa": -119, "gap_slope_with_log_volume_eV": 1.16, "least_direct_gap_slope_with_log_volume_eV": 0.72, "hydrostatic_bulk_modulus_GPa": 9.7}, "ground_state": {"method": "r²SCAN+rVV10", "program": "dft", "energy_above_hull_meV_per_atom": 156, "band_gap_eV": 4.91, "magnetic_order": "none"}, "notes_on_the_results": {"notes": ["With 2% less and more volume (steps of 0.02 in ln V), and the shape and atoms relaxed, the pressure changes by +0.21 and −0.18 GPa, which is a bulk modulus of 9.7 GPa. Each 1% of volume changes a by 0.72%, b by 0.09% and c by 0.20%, and the angles too.", "The r²SCAN+rVV10 gap changes by −23 meV when squeezed and by +23 meV when stretched, so dE/d ln V is 1.16 eV and dE/dP is −119.3 meV per GPa.", "The least direct gap changes by −15 meV when squeezed and by +14 meV when stretched, so its dE/d ln V is 0.72 eV and its dE/dP is −74.2 meV per GPa.", "A slope of under 1 eV in the volume is within the method's error, so even its sign is unsure.", "The remaining notes are on the crystal's structure and ground state.", "Its volume ends 11% smaller and its cell's a ends 8% shorter than in the measured structure from which it began. The calculation leaves out thermal and zero-point expansion."]}, "run_times": {"this_property": ["r²SCAN+rVV10 relaxation in a fixed cell, 9 runs (66 atoms, 72 k-points): from 22 s (1 step) to 3.5 min (11 steps) on 16 vCPUs (Intel Xeon), summing to 18 min.", "r²SCAN+rVV10 single point with band energies, 3 runs (66 atoms, 16 k-points, bands at 28 k-points): 14 to 35 s each on 16 vCPUs (Intel Xeon), summing to 68 s.", "Together these used 5.0 vCPU-hours."]}}